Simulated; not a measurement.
{"material": "amorphous Si₅₅B₂₃Al₂₂ oxide", "nominal_atomic_percent": {"Al": 7.93, "B": 8.29, "O": 63.96, "Si": 19.82}, "how_its_cells_were_made": "The learned potential PET-MAD-S 1.6 cooled 6 melts of about 99 atoms (starting temperature 4300 to 4500 K) at 120 K/ps, with its pressure corrected to DFT's, to 45% of their starting temperature, and then to 300 K in a few ps. VASP, in r²SCAN+rVV10 without spin, then relaxed each glass's atoms and volume at 0 K. Springs kept the hot anions from pairing. So fast a quench leaves more disorder than a real glass has, and the composition may really crystallise or unmix.", "cell": "Number 3 of 6. One cell's values scatter about the glass's.", "atoms_in_the_cell": {"Al": 8, "B": 8, "O": 62, "Si": 19}, "structure": {"method": "A learned potential's quench, last relaxed in r²SCAN+rVV10 by our DFT code.", "cubic_cell_side_angstrom": 10.888, "positions_angstrom": {"Al": [[7.38, 10.1, 2.5], [7.04, 1.05, 6.9], [3.33, 5.26, 10.12], [8.49, 10.25, 8.73], [3.35, 2.88, 8.88], [9.05, 5.84, 2.03], [9.49, 7.26, 9.96], [5.44, 2.48, 5.15]], "B": [[0.58, 2.36, 9.82], [4.1, 7.09, 3.27], [8.5, 1.24, 4.39], [1.04, 1.05, 0.69], [2.95, 1.01, 2.19], [8.66, 3.75, 3.86], [7.96, 4.77, 10.54], [7.47, 8.64, 0.09]], "O": [[10.57, 6.66, 2.06], [1.32, 2.56, 5.27], [10.63, 8.32, 0.09], [7.94, 9.54, 0.94], [2.3, 3.95, 3.25], [9.02, 2.45, 4.18], [1.19, 10.62, 0.3], [2.71, 0.42, 5.66], [4.0, 1.81, 2.45], [4.57, 4.45, 1.72], [6.69, 7.02, 5.3], [2.33, 5.01, 0.64], [0.08, 1.84, 0.1], [4.1, 8.74, 1.05], [6.05, 0.2, 2.19], [9.12, 9.56, 7.31], [1.28, 9.03, 9.08], [4.44, 6.08, 6.56], [4.21, 6.72, 10.17], [6.0, 7.88, 7.66], [6.07, 2.43, 0.94], [9.92, 9.39, 4.85], [1.92, 2.45, 9.66], [8.05, 4.51, 4.86], [8.18, 8.49, 9.73], [5.01, 9.24, 9.63], [3.72, 8.38, 3.61], [6.73, 10.45, 8.04], [1.87, 1.59, 1.59], [8.35, 3.74, 9.77], [5.37, 0.88, 5.96], [6.22, 2.43, 3.62], [4.44, 3.73, 10.12], [2.2, 6.9, 7.76], [2.95, 10.6, 2.57], [6.91, 5.39, 7.19], [9.93, 10.54, 9.66], [8.77, 0.27, 3.28], [0.58, 8.53, 6.64], [0.55, 0.43, 3.91], [2.15, 4.99, 5.83], [3.1, 6.26, 2.89], [10.62, 2.73, 8.83], [0.2, 0.3, 6.44], [8.0, 0.71, 5.49], [3.92, 3.23, 5.24], [8.98, 4.23, 2.65], [8.95, 3.74, 7.24], [5.38, 6.73, 3.18], [6.43, 7.79, 0.31], [1.73, 8.33, 1.86], [7.92, 6.78, 2.84], [3.04, 4.63, 8.38], [6.89, 8.99, 3.67], [8.84, 5.84, 0.05], [4.24, 9.88, 7.25], [6.71, 4.84, 0.17], [10.34, 9.4, 2.32], [10.55, 6.97, 8.65], [3.83, 1.61, 7.86], [8.25, 1.42, 8.29], [6.63, 2.9, 6.44]], "Si": [[2.43, 3.69, 4.85], [10.2, 10.33, 3.6], [9.04, 2.84, 8.58], [6.77, 7.41, 3.72], [5.49, 9.34, 8.11], [5.98, 6.62, 6.65], [7.67, 4.19, 6.39], [2.96, 5.66, 7.06], [0.3, 9.74, 10.16], [5.47, 3.85, 0.53], [0.9, 7.82, 8.03], [5.62, 1.69, 2.33], [4.89, 8.05, 10.73], [3.11, 9.05, 2.27], [10.37, 9.69, 6.37], [3.95, 0.49, 6.7], [1.2, 0.95, 5.34], [0.18, 8.1, 1.71], [3.02, 4.86, 2.1]]}}, "density": {"method": "The volume that VASP's r²SCAN+rVV10 gave after the learned potential's quench.", "known_error": "It was 4% from the measured density (root mean square) in 45 oxide glasses and dense films.", "g_per_cm3": 2.35}, "thermal_conductivity": {"method": "Calculated by the harmonic theory of Allen and Feldman, in r²SCAN+rVV10 without spin, by our plane-wave PAW DFT code. That relaxed the cell's atoms again at its volume, to 0.003 eV/Å, and found its force constants by perturbation theory, at 500 eV and Γ. They were interpolated to 4×4×4 wavevectors, with the long-ranged forces of the Born charges. A mode's diffusivity sums its couplings to the others by the heat flux, and we gave that sum's delta function a Gaussian's standard deviation of 1.7 meV, which is four spacings of the lower half of the modes. The modes have Bose–Einstein statistics, and the structure is frozen at every temperature. Anharmonicity, the long free paths of sound waves, any electrons' heat and a film's interfaces are left out.", "known_error": "It usually reads low, and it failed its check on films. For about 55 bulk oxide glasses at room temperature, it gave a median 0.8 of the measured value, and 0.65 to 1.1 for eight in ten. About a quarter of those were measured as diffusivities, which we multiplied by our own heat capacities. For 19 oxide and nitride films the median was 0.8 too, but that range was 0.5 to 1.6, and it predicted the changes between one laboratory's films no better than assuming none. In–Zn and In–Ga–Zn oxides read 0.45 to 0.75, and no oxide of Hf or Zr could be checked. Other temperatures are nearly unchecked, and the cold values can be much lower still, as Si₃N₄'s was at 100 K.", "cautions": ["Some of these results are doubtful; see the notes after them."], "at_300_k_w_per_m_k": 0.857, "along_x_y_and_z_at_300_k_w_per_m_k": [0.884, 0.865, 0.823], "by_temperature_w_per_m_k": {"100 K": 0.425, "150 K": 0.59, "200 K": 0.707, "250 K": 0.793, "300 K": 0.857, "400 K": 0.946, "500 K": 1.0, "600 K": 1.04}, "notes_on_the_results": {"cautions": ["In this cell, some interpolated modes away from Γ are imaginary, and are left out."]}}, "dielectric_response": {"method": "Perturbation theory in r²SCAN+rVV10 by our DFT code, on a shifted 2×2×2 mesh, with the ions' part from the harmonic modes at Γ. One soft mode can dominate that part in a cell.", "known_error": "These weren't themselves checked against measurements. In 356 oxide cells both constants were a median 2% above those of a method in VASP, whose static constant erred by about 25% against measured oxides. That one was 1.6 to 1.8 times too high for five of nine films with much La or Zr, and only 0.4 to 0.6 of the four highest measured constants, those of Nb₂O₅, SrTa₂O₆, LaLuO₃ and a bismuth borate.", "electronic_dielectric_constant": 2.29, "static_dielectric_constant": 4.68, "mean_born_charges_e": {"Al": 2.73, "B": 2.21, "O": -1.63, "Si": 3.23}}, "run_times": ["r²SCAN+rVV10 relaxation, perturbation theory with a field and Allen–Feldman sums in our DFT code (97 atoms): 319 s on 16 vCPUs (AMD EPYC)."]}